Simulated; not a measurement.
{"formula": "LaZnGa2Al", "space_group": "I-4m2", "property": "relaxed structure and formation energy", "method": {"name": "r²SCAN", "program": "dft", "known_error": "On alloys and other crystals with few anions or none in our tests, it missed measured formation enthalpies by 0.05 eV per atom and volumes by 1.5% on average. Its competing phases and elements may have used any of our builds. Put on one zero, their energies agreed within 0.13 meV per atom in nine of ten, but about one magnetic run in fifty ended in another state."}, "notes": ["A learned potential took the relaxation's first steps, and DFT finished it. No distortion of lower symmetry was looked for, except any that an order of spins or orbitals brings, so the crystal may be unstable against one.", "The hull is built from a list of measured and predicted phases of these elements, in the same method. Most of those were relaxed by a learned potential and then loosely by DFT, which in a few left the potential's cell as it was.", "The states at the Fermi level are averaged over about 0.1 eV.", "Our list of phases has no other structure of this formula, so none was compared."], "values": {"formation_energy_eV_per_atom": -0.576, "energy_above_hull_meV_per_atom": 0, "cohesive_energy_eV_per_atom": 3.51, "band_gap_eV": 0.0, "states_at_fermi_level_per_eV_per_atom": 0.29, "unenhanced_sommerfeld_coefficient_mJ_per_K2_per_mol_of_atoms": 0.69, "density_g_per_cm3": 6.2, "volume_Å3_per_atom": 19.86, "magnetic_order": "none", "dimensions_of_bonding": 3, "is_polar": false, "nearest_neighbours_Å": {"Ga–Ga": 2.5, "Ga–Al": 2.59, "Zn–Ga": 2.59, "La–Ga": 3.29}, "neighbours": {"La": "8 Ga at 3.29 Å, 4 Zn at 3.44 Å and 4 Al at 3.44 Å", "Zn": "4 Ga at 2.59 Å, 4 Al at 3.04 Å and 4 La at 3.44 Å [distorted cuboctahedron]", "Ga": "1 Ga at 2.50 Å, 2 Zn at 2.59 Å, 2 Al at 2.59 Å and 4 La at 3.29 Å", "Al": "4 Ga at 2.59 Å, 4 Zn at 3.04 Å and 4 La at 3.44 Å [distorted cuboctahedron]"}, "lowest_mixture_of_other_formulas": [{"formula": "La2Zn3Ga4Al", "space_group": "P-4m2", "share_of_atoms": 0.667, "formation_energy_eV_per_atom": -0.582, "structure_is_from": "Alexandria"}, {"formula": "LaGa2Al2", "space_group": "I4/mmm", "share_of_atoms": 0.333, "formation_energy_eV_per_atom": -0.551, "structure_is_from": "the Materials Project"}], "energy_above_that_mixture_meV_per_atom": -4}, "structure": {"cell": {"a": 4.303, "c": 10.726}, "sites": [["La", "2a", 0, 0, 0], ["Zn", "2c", 0, 0.5, 0.25], ["Ga", "4e", 0, 0, 0.3836], ["Al", "2d", 0, 0.5, 0.75]], "relaxed_in": "r²SCAN", "before_relaxation": {"source": "a calculated one from the Alexandria database", "space_group": "I-4m2", "cell": {"a": 4.317, "c": 10.848}, "sites": [["La", "2a", 0, 0, 0], ["Zn", "2c", 0, 0.5, 0.25], ["Ga", "4e", 0, 0, 0.3843], ["Al", "2d", 0, 0.5, 0.75]]}}, "notes_on_the_results": {"notes": ["The formation energy is relative to double hcp La, hcp Zn, α-Ga and fcc Al.", "The relaxed crystal is itself among the listed phases, one from Alexandria.", "No lower state came from starting with parallel or opposed spins.", "It has no gap, as the valence and conduction bands overlap, by at least 0.68 eV."]}, "run_times": {"relaxation_and_ground_state": ["The learned potential PET-MAD, first guess at the structure, which DFT may not use (5 atoms): 9 s on 4 vCPUs (AMD EPYC).", "r²SCAN single point, 10 runs: from 4 s (5 atoms, 392 k-points, light settings) to 18 s (10 atoms, 200 k-points, spin-polarised, light settings) on 4 vCPUs (AMD EPYC), summing to 82 s.", "r²SCAN single point (10 atoms, 256 k-points, spin-polarised, light settings): 11 s on 16 vCPUs (AMD EPYC).", "r²SCAN relaxation (5 atoms, 400 k-points, 5 steps): 8 s on 4 vCPUs (AMD EPYC).", "r²SCAN single point with band energies, 3 runs (5 atoms, 512 k-points): from 6 s (bands at 45 k-points) to 11 s (bands at 199 k-points) on 4 vCPUs (AMD EPYC), summing to 27 s.", "r²SCAN single point with band energies (5 atoms, 512 k-points, bands at 627 k-points): 14 s on 16 vCPUs (AMD EPYC).", "Together these used 15 vCPU-minutes."]}}